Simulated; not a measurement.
{"material": "amorphous InYO₃ on GaN", "family": "amorphous insulators on GaN and silicon carbide", "design": {"channel": "GaN", "host": "Y", "guest": "In", "share": 0.5, "nitrogen": 0}, "what": "one cell of amorphous InYO₃", "formula": "In21Y21O63", "method": "Quenched from the melt with the learned potential PET-MAD, which also gave the vibrations, and relaxed with its cell in r²SCAN (our DFT code). The gap with vibrations is from one snapshot, so its difference from the gap at rest is noisy. A gap is at Γ. It passes over one filled level for every 20 anions, and up to as many empty ones that are spread over fewer than ten atoms. The optical permittivity is from r²SCAN in VASP.", "check_against_measurements": {"summary": "Barriers for holes were compared with 18 photoemission values from three groups, mostly of simple oxides on GaN. A change of insulator within one group's values was 0.63 eV off, against 1.03 eV for predicting no change, but among the metal oxides alone it was hardly better than predicting no change. Barriers for electrons failed the same check (1.6 eV off, no better than no change), and oxynitrides, the interface's own dipole and the other properties are unchecked.", "properties": {"barrier for holes": {"bar": "missed, with an error in a change of 0.63 eV, where 0.5 was allowed and predicting no change gives 1.03", "least_change_taken_as_resolved": "0.65 eV"}}, "failed": {"barrier for electrons": "an error in a change of 1.63 eV, against a bar of 0.50 and 1.60 for predicting no change"}}, "known_limit": "Against 12 measured cases on GaN and SiC, ten of this method's conduction edges were within about 0.8 eV, as often high as low. MgO's was about 3 eV too low, and that of an oxide of Al and Ti 1.5 eV too high. So a change in the barrier for electrons between insulators was no better than predicting none.", "caveats": ["By our own rule, a cell is partly crystallised if its cations' strongest Bragg peak is over half a perfect crystal's. Glassy ones have 0.15 to 0.4 of it, and some lie between.", "The hybrid's gaps of these glasses can miss those of real films by about 2 eV either way. Silica's is 9.9 eV against a measured 8.9 (Afanas'ev and Stesmans, 2000), and MgO's barriers on GaN are 2.3 eV for holes and 0.1 for electrons, against a measured 1.2 and 2.8 (Supardan and colleagues, 2019)."], "quench_ps": 14.1, "partly_crystallised": false, "density_g_cm3": 5.807, "optical_permittivity_zz": 4.052, "gap_ev": {"r2scan": 2.376, "hse06": 3.322, "dielectric_dependent_pbe0": 4.022, "dielectric_dependent_pbe0_with_vibrations": 3.858}, "cations": {"In": {"anions_around": 5.333, "median_bond_angstrom": 2.162}, "Y": {"anions_around": 6.286, "median_bond_angstrom": 2.278}}, "largest_force_left_ev_angstrom": 0.042, "structure_from_learned_potential": {"lattice_angstrom": [[11.5, 0.0, 0.0], [0.0, 11.5, 0.0], [0.0, 0.0, 11.5]], "sites_fractional": [["O", 0.1212, 0.5303, 0.9844], ["O", 0.6493, 0.2698, 0.4633], ["O", 0.6309, 0.8566, 0.451], ["O", 0.3466, 0.5597, 0.4092], ["O", 0.978, 0.8137, 0.0369], ["O", 0.8525, 0.6887, 0.8308], ["Y", 0.6382, 0.0098, 0.0686], ["Y", 0.3332, 0.6995, 0.8295], ["Y", 0.6834, 0.3617, 0.6354], ["O", 0.4814, 0.8998, 0.1174], ["In", 0.6215, 0.2358, 0.2812], ["O", 0.5499, 0.2419, 0.8122], ["O", 0.751, 0.6119, 0.2834], ["Y", 0.2939, 0.5064, 0.0399], ["Y", 0.9492, 0.9952, 0.9469], ["O", 0.8809, 0.9717, 0.4986], ["In", 0.5173, 0.1318, 0.5049], ["Y", 0.8201, 0.739, 0.1536], ["O", 0.8897, 0.5814, 0.0626], ["O", 0.8153, 0.9411, 0.7743], ["In", 0.5502, 0.6061, 0.6872], ["In", 0.5452, 0.9026, 0.2924], ["In", 0.0653, 0.8799, 0.1898], ["O", 0.1188, 0.9493, 0.5873], ["O", 0.2038, 0.5617, 0.2096], ["O", 0.0275, 0.422, 0.3259], ["In", 0.9495, 0.2921, 0.7701], ["O", 0.713, 0.8974, 0.2193], ["O", 0.3808, 0.6965, 0.6349], ["O", 0.9918, 0.289, 0.1147], ["In", 0.0147, 0.098, 0.5111], ["O", 0.6925, 0.7847, 0.0166], ["O", 0.3812, 0.3332, 0.9938], ["O", 0.7536, 0.3363, 0.9559], ["Y", 0.0265, 0.4727, 0.1397], ["O", 0.7856, 0.0907, 0.9717], ["In", 0.7121, 0.1014, 0.7991], ["O", 0.8374, 0.4379, 0.5523], ["O", 0.0106, 0.172, 0.8872], ["In", 0.4697, 0.4337, 0.4631], ["O", 0.933, 0.8034, 0.2933], ["O", 0.7472, 0.1245, 0.2079], ["O", 0.9697, 0.0326, 0.1413], ["Y", 0.0078, 0.8054, 0.4775], ["In", 0.2291, 0.6203, 0.5482], ["In", 0.7017, 0.6859, 0.4361], ["In", 0.4726, 0.8455, 0.5644], ["O", 0.5939, 0.509, 0.0321], ["O", 0.7475, 0.366, 0.2283], ["O", 0.2291, 0.3205, 0.1907], ["Y", 0.8957, 0.5837, 0.6615], ["O", 0.0676, 0.9798, 0.3533], ["In", 0.7473, 0.9094, 0.5985], ["Y", 0.2473, 0.9589, 0.4229], ["O", 0.9279, 0.1808, 0.3701], ["O", 0.496, 0.38, 0.2801], ["O", 0.5079, 0.6594, 0.2184], ["O", 0.2089, 0.4363, 0.5467], ["O", 0.1823, 0.1626, 0.4243], ["O", 0.5627, 0.1947, 0.1015], ["O", 0.6142, 0.0469, 0.6377], ["O", 0.506, 0.0871, 0.3242], ["Y", 0.772, 0.5224, 0.9185], ["In", 0.5737, 0.3261, 0.9789], ["O", 0.8328, 0.7365, 0.5479], ["O", 0.5981, 0.5602, 0.5065], ["O", 0.219, 0.0937, 0.1236], ["O", 0.1429, 0.7414, 0.819], ["Y", 0.192, 0.1722, 0.9366], ["O", 0.2903, 0.2117, 0.7662], ["In", 0.6927, 0.8089, 0.8377], ["Y", 0.856, 0.003, 0.3041], ["O", 0.9334, 0.4639, 0.8115], ["Y", 0.2144, 0.4278, 0.3465], ["O", 0.4052, 0.8459, 0.3898], ["O", 0.5941, 0.9788, 0.8773], ["O", 0.1433, 0.9865, 0.9133], ["Y", 0.8641, 0.3582, 0.387], ["Y", 0.3748, 0.2047, 0.1448], ["O", 0.3415, 0.8965, 0.8143], ["O", 0.488, 0.4317, 0.6547], ["In", 0.1685, 0.9064, 0.752], ["O", 0.1939, 0.7645, 0.4274], ["Y", 0.3206, 0.7025, 0.2761], ["O", 0.3753, 0.0903, 0.966], ["O", 0.7015, 0.5217, 0.741], ["O", 0.7934, 0.2287, 0.7094], ["O", 0.3999, 0.2685, 0.4972], ["O", 0.3413, 0.7036, 0.0259], ["In", 0.3974, 0.3578, 0.7944], ["In", 0.6172, 0.506, 0.2157], ["Y", 0.0871, 0.1751, 0.2405], ["In", 0.0135, 0.6662, 0.9243], ["O", 0.0452, 0.2252, 0.632], ["In", 0.8259, 0.2363, 0.0864], ["Y", 0.3073, 0.9251, 0.0318], ["O", 0.0572, 0.6554, 0.5908], ["O", 0.3843, 0.008, 0.5769], ["O", 0.2387, 0.8637, 0.2036], ["Y", 0.2282, 0.2582, 0.585], ["In", 0.526, 0.7105, 0.0437], ["O", 0.618, 0.7875, 0.6664], ["Y", 0.4416, 0.0592, 0.7893], ["O", 0.5344, 0.6939, 0.8567], ["O", 0.3362, 0.5151, 0.8461]]}, "structure_after_r2scan": {"lattice_angstrom": [[11.702, 0.335, -0.038], [0.335, 11.249, -0.077], [-0.038, -0.077, 11.494]], "sites_fractional": [["O", 0.1353, 0.5195, 0.9779], ["O", 0.6175, 0.2721, 0.4651], ["O", 0.6322, 0.8481, 0.444], ["O", 0.3456, 0.5555, 0.4211], ["O", 0.9787, 0.8094, 0.037], ["O", 0.8615, 0.6899, 0.8237], ["Y", 0.6375, 0.0159, 0.0694], ["Y", 0.3423, 0.704, 0.8232], ["Y", 0.701, 0.3677, 0.6143], ["O", 0.4853, 0.9025, 0.1075], ["In", 0.6171, 0.2352, 0.28], ["O", 0.551, 0.2292, 0.8289], ["O", 0.7598, 0.5998, 0.2854], ["Y", 0.3078, 0.5166, 0.0312], ["Y", 0.9466, 0.9901, 0.9512], ["O", 0.8752, 0.9777, 0.4974], ["In", 0.4994, 0.1316, 0.4995], ["Y", 0.8264, 0.7268, 0.1576], ["O", 0.9078, 0.572, 0.0591], ["O", 0.809, 0.9398, 0.766], ["In", 0.5552, 0.6028, 0.685], ["In", 0.5463, 0.8866, 0.2841], ["In", 0.0655, 0.8709, 0.1902], ["O", 0.111, 0.9503, 0.5851], ["O", 0.2275, 0.5568, 0.2054], ["O", 0.0413, 0.466, 0.3307], ["In", 0.9341, 0.2858, 0.7929], ["O", 0.7156, 0.8937, 0.2089], ["O", 0.3849, 0.7003, 0.6313], ["O", 0.9648, 0.3067, 0.1719], ["In", 0.9996, 0.1089, 0.5234], ["O", 0.7063, 0.737, 0.0058], ["O", 0.3882, 0.3387, 0.9959], ["O", 0.7561, 0.3422, 0.955], ["Y", 0.0555, 0.4674, 0.1399], ["O", 0.7795, 0.0874, 0.9662], ["In", 0.702, 0.1027, 0.7943], ["O", 0.8403, 0.4498, 0.5285], ["O", 0.9917, 0.196, 0.9405], ["In", 0.4748, 0.4232, 0.4645], ["O", 0.9363, 0.8009, 0.2921], ["O", 0.749, 0.1272, 0.2004], ["O", 0.9671, 0.0343, 0.1411], ["Y", 0.0069, 0.8075, 0.4768], ["In", 0.2296, 0.6222, 0.5557], ["In", 0.712, 0.6709, 0.4436], ["In", 0.4762, 0.8443, 0.5574], ["O", 0.5852, 0.5137, 0.0383], ["O", 0.729, 0.3656, 0.229], ["O", 0.2113, 0.3117, 0.1952], ["Y", 0.9079, 0.5814, 0.6585], ["O", 0.0638, 0.9795, 0.3494], ["In", 0.7435, 0.9095, 0.5912], ["Y", 0.238, 0.9591, 0.4321], ["O", 0.9217, 0.1928, 0.3794], ["O", 0.4865, 0.3875, 0.2763], ["O", 0.5171, 0.6816, 0.2267], ["O", 0.1928, 0.4407, 0.553], ["O", 0.1668, 0.1626, 0.4341], ["O", 0.5547, 0.1944, 0.1032], ["O", 0.6048, 0.0484, 0.6337], ["O", 0.5115, 0.0827, 0.32], ["Y", 0.7746, 0.535, 0.92], ["In", 0.5798, 0.3296, 0.9873], ["O", 0.8391, 0.736, 0.5448], ["O", 0.5992, 0.5539, 0.5025], ["O", 0.2122, 0.0911, 0.1135], ["O", 0.1512, 0.7407, 0.8323], ["Y", 0.1841, 0.1712, 0.9262], ["O", 0.2962, 0.2161, 0.7658], ["In", 0.6954, 0.8068, 0.8329], ["Y", 0.8543, 0.006, 0.3024], ["O", 0.9389, 0.4646, 0.8128], ["Y", 0.2235, 0.4237, 0.3537], ["O", 0.4029, 0.8539, 0.3878], ["O", 0.5943, 0.9707, 0.879], ["O", 0.1269, 0.9966, 0.8967], ["Y", 0.8789, 0.3861, 0.3506], ["Y", 0.3677, 0.204, 0.1346], ["O", 0.3317, 0.9023, 0.8133], ["O", 0.5038, 0.4218, 0.6549], ["In", 0.1611, 0.899, 0.7466], ["O", 0.1941, 0.764, 0.4286], ["Y", 0.3247, 0.6996, 0.2861], ["O", 0.3649, 0.0921, 0.9637], ["O", 0.7135, 0.5221, 0.7357], ["O", 0.7948, 0.2242, 0.7054], ["O", 0.3744, 0.2737, 0.486], ["O", 0.3522, 0.7089, 0.0189], ["In", 0.4088, 0.3528, 0.7914], ["In", 0.6098, 0.5117, 0.2235], ["Y", 0.085, 0.1655, 0.2465], ["In", 0.0188, 0.6561, 0.9197], ["O", 0.0497, 0.2066, 0.6696], ["In", 0.8376, 0.2322, 0.0788], ["Y", 0.3059, 0.922, 0.032], ["O", 0.0628, 0.6715, 0.6057], ["O", 0.3791, 0.0113, 0.5801], ["O", 0.2375, 0.8558, 0.1982], ["Y", 0.2161, 0.2602, 0.5931], ["In", 0.5325, 0.7111, 0.0397], ["O", 0.6215, 0.7834, 0.6596], ["Y", 0.4385, 0.0536, 0.7889], ["O", 0.5372, 0.6959, 0.8502], ["O", 0.3453, 0.5168, 0.8353]]}, "run_times": ["r²SCAN and HSE06 on the channel's crystal in our DFT code (4 atoms): 11 s on 16 vCPUs (Intel Xeon).", "melt, quench and vibrations of the glass with PET-MAD, 6 runs (105 atoms): 1,667 to 2,089 s each on 4 vCPUs (AMD EPYC).", "r²SCAN relaxation of the glass in our DFT code, 6 runs (105 atoms): 110 to 444 s each on 16 vCPUs (AMD EPYC, Intel Xeon).", "levels of the glass in our DFT code, once with HSE06 and twice with dielectric-dependent PBE0, 6 runs (105 atoms): 221 to 501 s each on 16 vCPUs (AMD EPYC, Intel Xeon).", "melt and quench of the insulator on the channel with PET-MAD, 10 runs (287 atoms): 706 to 2,665 s each on 16 vCPUs (AMD EPYC, Intel Xeon).", "r²SCAN relaxation of the stack in our DFT code, 10 runs (377 atoms): 378 to 695 s each on 16 vCPUs (AMD EPYC)."]}